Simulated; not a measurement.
{"material": "amorphous SiO₂/largely crystalline HfO₂ with an oxide layer of Sr, at 10.9×10¹⁴ cations/cm²", "family": "thinner and thicker dipole layers between amorphous silica and largely crystalline hafnia", "design": {"dopant": "Sr", "codopant": null, "share": 50, "cations": 12}, "added_cations_1e14_per_cm2": {"Sr": 10.88}, "method": "Learned potentials made this structure. NEP89 quenched the two films, and PET-MAD relaxed them, and then, with every mass set to 25 u, melted the middle of the stack at 5000 K, held it at 3200 K for 4.5 ps, cooled it to 1400 K in 9 ps and then to 100 K, and relaxed it. r²SCAN at 500 eV (PAW, Γ point, dipole correction) then relaxed it for up to 12 steps, towards 0.12 eV/Å. Atoms tagged 0 stayed where the potentials put them, and those tagged 2 moved as one body. The undoped stacks' and crystalline oxides' values were calculated beforehand in the DFT code, with the same PAW files. A threshold shift is the vacuum step of a blank, which is the same stack with a layer of HfO₂, less this stack's. The blank's layer has as many cations as this one. What HSE06 adds to the blank is taken from a blank with eight. No cell was tested for whether bonds still join the silica to the hafnia.", "check_against_measurements": "At this dose the method failed its check. With La, Al and Y, mean shifts from the blank were 0.37 V off, where predicting no shift gives 0.29, though the three came out in the measured order. From the stack with no layer, which wasn't the check's zero, they were 0.20 V off. The measured values were interpolated or scaled from other doses, and the other elements and quantities are unchecked at this one. Measured with Sr alone, in other stacks: the most negative of five caps of unknown dose (Kirsch et al., Applied Physics Letters, 2008), whose shifts were 0.25 to 0.6 V in size (Sivasubramani et al., VLSI Symposium 2007).", "limits": "There is no silicon channel, gate metal or fixed charge, and the layer was put at the interface by hand. The potentials have no explicit long-range electrostatics. PET-MAD's energies favour large dipoles more than r²SCAN's do, so it probably exaggerates differences between layers. The slab's free faces can set its gap. The melt's height is fixed by an assumed volume for each oxide, which the added thickness mostly repeats.", "note": "This is one small glass. Its step scatters from glass to glass by 0.6 to 1.2 V, depending on the layer, so only the mean of many is a prediction. A state's shares are as the DFT code divides it among the atoms, and another division would give other shares.", "zero_of_the_shifts": "The blank only adds HfO₂ to HfO₂, which should shift nothing, yet its vacuum step lies 0.41 ± 0.05 V from that of the stack with no layer, for an unknown cause. So the zero of these shifts is unsure by about that much, and those from the blank were mostly more negative than the measured ones.", "threshold_shift_of_all_cells_V": {"mean": -1.608, "standard_error": 0.092, "cells": 128, "mean_from_the_stack_with_no_layer": -1.198}, "r2SCAN": {"vacuum_step_hafnia_less_silica_eV": 0.973, "slab_gap_eV": 3.191, "highest_filled_state_shares": {"Si": 0.0, "O": 0.95, "Hf": 0.05, "Sr": 0.0}, "lowest_empty_state_shares": {"Si": 0.22, "O": 0.67, "Hf": 0.0, "Sr": 0.11}, "threshold_shift_V": -2.236, "largest_force_left_eV_per_angstrom": 0.115, "dopants": {"Sr": {"effective_coordination_number": 5.57, "oxygen_bond_angstrom": 2.536, "share_of_its_oxygens_on_Si": 0.47, "share_of_its_oxygens_on_Hf": 0.57}}, "Si_O_Si_bridges": 41, "oxygens_on_one_Si": 14, "O_O_bonds": 0}, "structure_from_the_learned_potentials": {"cell_angstrom": [10.5, 10.5, 31.0], "elements": "Si Si O O Si O Si O Si Si O O O O O O Si O O Si O O Si O O O O O Si O O O O Si O O Si Si O O Si O Si Si O O Si Si O O O O O O Si O O O O O O O Si O O Si O Si Si O O Si O O O Hf Hf O Hf Hf O Hf Hf O O O O O O Hf O O O O O O O O O Hf Hf O O O Hf Hf O O O Hf O O O O Hf O Hf O O Hf Hf O Hf Hf Hf Hf O O O O O Hf O Hf O O O O O Hf O O O Hf Sr O Sr O O O O Sr Sr Sr O Sr O Sr O O Sr Sr Sr Sr Sr O O O", "tags": "101011110001111000100001101100000001100111100011101010011100011000010001112212221112122122111221222121121112122221211122121121211122221121211122111111111111111111111111", "positions_angstrom": [[9.667, 5.008, 11.237], [3.743, 7.962, 6.514], [0.284, 5.603, 16.978], [6.683, 7.696, 8.409], [9.295, 5.468, 16.276], [1.281, 7.803, 9.871], [4.847, 9.013, 14.368], [2.714, 5.639, 9.59], [7.82, 4.75, 7.567], [2.595, 2.684, 7.844], [5.491, 1.182, 6.68], [2.411, 1.176, 13.014], [3.276, 5.105, 12.952], [4.702, 10.425, 13.508], [6.421, 9.965, 10.745], [7.615, 5.301, 9.086], [2.109, 6.927, 8.824], [10.08, 1.79, 8.68], [6.259, 6.902, 10.817], [6.416, 6.373, 9.294], [4.412, 10.348, 8.642], [3.906, 3.559, 8.163], [4.159, 0.345, 7.106], [3.402, 8.388, 14.69], [5.712, 8.046, 13.287], [9.396, 4.462, 7.404], [4.988, 3.117, 13.193], [4.208, 0.904, 10.984], [6.806, 7.455, 6.797], [1.114, 6.364, 7.692], [6.284, 1.548, 9.177], [2.072, 2.208, 9.28], [2.573, 7.153, 5.662], [4.028, 4.717, 9.284], [5.128, 5.672, 8.631], [8.406, 4.199, 11.673], [10.063, 7.904, 9.92], [6.64, 1.864, 7.612], [7.368, 5.939, 6.542], [0.19, 4.048, 10.288], [0.774, 1.607, 12.908], [9.611, 6.431, 10.374], [9.537, 6.853, 13.496], [9.496, 8.738, 6.869], [3.752, 9.564, 6.214], [1.523, 3.654, 7.17], [3.604, 0.206, 12.354], [0.497, 2.525, 9.873], [4.567, 4.256, 10.743], [0.493, 5.216, 5.474], [8.401, 6.087, 17.532], [6.892, 3.44, 7.334], [10.316, 5.663, 12.663], [9.544, 8.254, 8.43], [1.056, 6.641, 6.1], [9.93, 9.201, 10.791], [0.034, 8.079, 13.533], [10.271, 0.513, 13.521], [3.296, 7.754, 8.078], [2.926, 1.389, 6.953], [8.011, 1.134, 7.214], [0.693, 2.91, 13.808], [4.614, 4.447, 12.395], [10.473, 7.84, 5.917], [5.292, 7.533, 6.182], [9.605, 1.288, 7.186], [10.063, 10.273, 6.804], [5.423, 0.377, 9.955], [0.107, 3.94, 6.466], [7.954, 8.522, 6.327], [10.096, 2.412, 6.078], [6.475, 6.902, 12.427], [1.165, 2.59, 21.743], [9.138, 0.062, 20.09], [1.906, 4.005, 23.709], [8.626, 0.504, 25.091], [2.702, 1.248, 17.786], [4.624, 7.51, 23.515], [3.379, 0.506, 25.1], [6.04, 2.256, 23.99], [9.782, 10.044, 16.595], [10.403, 10.208, 18.458], [9.996, 6.298, 18.964], [9.877, 4.008, 23.504], [0.335, 4.334, 19.297], [9.876, 0.507, 23.508], [4.675, 2.26, 25.467], [6.212, 8.951, 21.841], [4.625, 0.51, 23.512], [0.793, 5.756, 23.99], [6.393, 1.433, 20.774], [1.533, 6.713, 19.285], [1.278, 1.048, 19.385], [9.874, 7.508, 23.505], [1.905, 7.508, 23.71], [0.942, 8.979, 21.818], [9.923, 2.259, 25.465], [7.483, 9.257, 25.514], [7.483, 5.752, 25.519], [5.998, 0.963, 16.564], [6.04, 9.256, 23.992], [8.676, 2.881, 20.682], [5.63, 7.231, 19.195], [2.232, 2.257, 25.526], [5.188, 7.434, 21.108], [7.74, 1.279, 19.331], [1.094, 5.603, 21.91], [2.234, 9.257, 25.525], [3.476, 8.487, 20.587], [3.378, 7.507, 25.102], [7.155, 0.506, 23.699], [4.625, 4.014, 23.515], [1.905, 0.507, 23.712], [5.761, 9.365, 15.683], [0.792, 2.256, 23.994], [3.951, 2.526, 21.624], [2.096, 4.744, 18.08], [9.53, 1.764, 18.278], [9.924, 9.253, 25.465], [8.629, 7.503, 25.091], [5.028, 2.549, 19.963], [7.482, 2.254, 25.514], [0.04, 2.559, 20.063], [1.944, 7.323, 21.242], [0.791, 9.256, 23.993], [7.732, 4.583, 21.348], [7.155, 4.006, 23.7], [6.345, 5.898, 21.972], [7.061, 10.44, 17.971], [7.238, 1.57, 15.24], [7.152, 7.504, 23.707], [3.378, 4.006, 25.101], [9.924, 5.754, 25.462], [8.628, 4.004, 25.09], [3.619, 5.644, 17.289], [6.304, 4.173, 20.09], [4.675, 5.757, 25.476], [6.223, 2.425, 18.066], [2.232, 5.757, 25.521], [2.761, 4.139, 21.672], [3.123, 3.863, 19.588], [1.869, 9.956, 17.444], [4.677, 9.259, 25.471], [6.038, 5.754, 23.998], [6.014, 5.183, 17.976], [9.77, 8.273, 18.838], [2.239, 7.184, 12.642], [3.586, 5.987, 21.457], [9.108, 6.576, 15.06], [5.928, 5.444, 12.865], [2.826, 9.388, 11.864], [9.628, 1.937, 15.802], [8.709, 8.678, 21.529], [8.295, 9.873, 12.271], [8.795, 6.024, 20.534], [3.582, 8.023, 18.049], [8.685, 4.119, 15.738], [2.986, 3.212, 14.667], [4.055, 0.966, 19.134], [4.027, 1.341, 16.253], [2.887, 0.292, 21.383], [7.904, 8.518, 16.874], [1.153, 9.533, 15.041], [1.831, 10.211, 9.923], [7.338, 3.494, 13.685], [0.497, 1.615, 11.225], [1.916, 3.002, 17.065], [8.068, 7.204, 12.774]]}, "structure_after_r2SCAN": {"cell_angstrom": [10.5, 10.5, 31.0], "elements": "Si Si O O Si O Si O Si Si O O O O O O Si O O Si O O Si O O O O O Si O O O O Si O O Si Si O O Si O Si Si O O Si Si O O O O O O Si O O O O O O O Si O O Si O Si Si O O Si O O O Hf Hf O Hf Hf O Hf Hf O O O O O O Hf O O O O O O O O O Hf Hf O O O Hf Hf O O O Hf O O O O Hf O Hf O O Hf Hf O Hf Hf Hf Hf O O O O O Hf O Hf O O O O O Hf O O O Hf Sr O Sr O O O O Sr Sr Sr O Sr O Sr O O Sr Sr Sr Sr Sr O O O", "tags": "101011110001111000100001101100000001100111100011101010011100011000010001112212221112122122111221222121121112122221211122121121211122221121211122111111111111111111111111", "positions_angstrom": [[9.666, 4.894, 11.074], [3.743, 7.962, 6.514], [0.357, 5.042, 16.507], [6.683, 7.696, 8.409], [9.336, 5.028, 15.917], [1.245, 7.793, 9.846], [4.782, 8.662, 14.26], [2.731, 5.659, 9.617], [7.82, 4.75, 7.567], [2.595, 2.684, 7.844], [5.491, 1.182, 6.68], [2.382, 0.819, 12.894], [3.387, 4.911, 12.902], [4.716, 10.093, 13.428], [6.452, 9.932, 10.713], [7.615, 5.301, 9.086], [2.109, 6.927, 8.824], [10.08, 1.79, 8.68], [6.21, 6.84, 10.808], [6.416, 6.373, 9.294], [4.412, 10.348, 8.642], [3.906, 3.559, 8.163], [4.159, 0.345, 7.106], [3.333, 8.023, 14.497], [5.719, 7.728, 13.263], [9.396, 4.462, 7.404], [5.043, 2.851, 13.017], [4.22, 0.798, 10.982], [6.806, 7.455, 6.797], [1.114, 6.364, 7.692], [6.284, 1.548, 9.177], [2.072, 2.208, 9.28], [2.573, 7.153, 5.662], [4.028, 4.717, 9.284], [5.128, 5.672, 8.631], [8.434, 3.984, 11.362], [10.03, 7.885, 9.931], [6.64, 1.864, 7.612], [7.368, 5.939, 6.542], [0.284, 4.042, 10.168], [0.807, 1.43, 12.817], [9.618, 6.38, 10.316], [9.557, 6.62, 13.34], [9.496, 8.738, 6.869], [3.752, 9.564, 6.214], [1.523, 3.654, 7.17], [3.652, -0.063, 12.268], [0.515, 2.496, 9.849], [4.596, 4.148, 10.67], [0.493, 5.216, 5.474], [8.519, 5.543, 17.255], [6.892, 3.44, 7.334], [10.293, 5.395, 12.534], [9.544, 8.254, 8.43], [1.056, 6.641, 6.1], [9.851, 9.16, 10.816], [0.081, 7.814, 13.3], [10.255, 0.36, 13.383], [3.296, 7.754, 8.078], [2.926, 1.389, 6.953], [8.011, 1.134, 7.214], [0.8, 2.734, 13.691], [4.697, 4.236, 12.319], [10.473, 7.84, 5.917], [5.292, 7.533, 6.182], [9.605, 1.288, 7.186], [10.063, 10.273, 6.804], [5.443, 0.344, 9.941], [0.107, 3.94, 6.466], [7.954, 8.522, 6.327], [10.096, 2.412, 6.078], [6.518, 6.657, 12.382], [1.344, 2.183, 21.238], [9.132, -0.526, 19.669], [2.054, 3.614, 23.109], [8.774, 0.113, 24.491], [2.774, 0.776, 17.392], [4.773, 7.119, 22.915], [3.527, 0.115, 24.5], [6.188, 1.864, 23.39], [9.784, 9.549, 16.328], [10.514, 9.683, 18.132], [10.157, 5.753, 18.572], [10.025, 3.617, 22.904], [0.509, 3.855, 18.861], [10.024, 0.116, 22.908], [4.823, 1.868, 24.867], [6.334, 8.526, 21.194], [4.773, 0.119, 22.912], [0.941, 5.365, 23.39], [6.49, 1.167, 20.419], [1.748, 6.198, 18.666], [1.387, 0.562, 18.995], [10.022, 7.116, 22.905], [2.054, 7.117, 23.11], [1.152, 8.57, 21.191], [10.072, 1.868, 24.865], [7.632, 8.866, 24.914], [7.631, 5.361, 24.919], [6.044, 0.553, 16.19], [6.188, 8.865, 23.392], [8.82, 2.407, 20.262], [5.872, 6.824, 18.488], [2.381, 1.865, 24.926], [5.362, 7.012, 20.428], [7.857, 0.806, 19.017], [1.259, 5.215, 21.29], [2.382, 8.866, 24.925], [3.656, 8.039, 19.88], [3.526, 7.115, 24.502], [7.303, 0.115, 23.099], [4.773, 3.622, 22.915], [2.053, 0.115, 23.112], [5.607, 8.915, 15.635], [0.94, 1.865, 23.394], [4.05, 2.117, 21.075], [2.222, 4.294, 17.602], [9.618, 1.27, 17.964], [10.072, 8.861, 24.865], [8.777, 7.112, 24.491], [5.143, 2.181, 19.437], [7.63, 1.863, 24.914], [0.178, 2.114, 19.644], [2.139, 6.919, 20.637], [0.94, 8.864, 23.393], [7.83, 4.095, 20.856], [7.304, 3.615, 23.1], [6.499, 5.521, 21.368], [7.066, 10.078, 17.636], [7.313, 0.955, 14.753], [7.3, 7.113, 23.107], [3.526, 3.615, 24.501], [10.072, 5.362, 24.862], [8.776, 3.612, 24.49], [3.7, 5.004, 16.544], [6.456, 3.777, 19.517], [4.823, 5.366, 24.876], [6.33, 2.061, 17.548], [2.38, 5.366, 24.921], [2.942, 3.754, 21.155], [3.355, 3.482, 19.038], [1.965, 9.475, 17.052], [4.825, 8.868, 24.871], [6.186, 5.363, 23.398], [6.139, 4.624, 17.345], [9.93, 7.731, 18.517], [2.267, 6.894, 12.46], [3.775, 5.592, 20.876], [9.128, 6.281, 14.867], [6.065, 5.155, 12.746], [2.966, 9.112, 11.667], [9.626, 1.569, 15.603], [8.8, 8.024, 21.003], [8.184, 9.742, 12.424], [8.98, 5.511, 20.133], [3.714, 7.559, 17.35], [8.611, 3.752, 15.318], [3.082, 3.012, 14.566], [4.227, 0.541, 18.643], [4.08, 0.983, 15.854], [3.135, -0.172, 20.861], [7.771, 7.981, 16.95], [1.146, 9.276, 14.769], [1.792, 10.173, 9.955], [7.425, 3.01, 13.295], [0.504, 1.556, 11.16], [1.892, 2.484, 16.716], [8.096, 7.011, 12.646]]}, "run_times": ["melt and quench of 2 cells with the learned potential PET-MAD, 64 runs (168 atoms): 3,206 to 5,577 s each on 4 vCPUs (AMD EPYC, Intel Xeon).", "r²SCAN relaxation, 128 runs (168 atoms): 98 to 1,326 s each on 16 vCPUs (AMD EPYC, Intel Xeon).", "HSE06 single point, 4 runs (168 atoms): 426 to 1,154 s each on 16 vCPUs (AMD EPYC, Intel Xeon)."]}